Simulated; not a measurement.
{"formula": "K2MnTiS4", "space_group": "Fddd", "property": "orbital make-up of the electronic states", "method": {"name": "r²SCAN+rVV10, with Löwdin's projections of the states", "program": "our DFT code", "known_error": "In our tests on 61 crystals, our DFT code and VASP agreed within 0.05 eV on a centre and 1 point on a share nine times in ten, but another choice of orbitals often changes a share by 10 to 60% of itself, and typically moves a centre by 0.1 eV, or by 0.3 for an early metal's d and 0.7 for a metal's p."}, "notes": ["Our DFT code projects the states on free atoms' orbitals, made orthogonal by Löwdin's method, and our own script averages over energy, so counts and shares are approximate.", "A shell's centre is the mean energy of the middle 80% of its filled states, over all its element's atoms, and its marks are the means around their 10% and 90% points. Its count includes its share of the bonds, so a formally empty shell has one too.", "Energies are from the valence-band top, and states are counted down to −12 eV, or −17 for K 3p, Ti 3d and S 3p. A shell may have gaps between its marks, so its centre is a mean and needn't be a level. Weight in a distant band can pull a mark far out, and the centre too.", "The shares of the highest filled and the lowest empty state are means over any states that are degenerate with them. Those within 0.3 eV can differ, since a flatter band nearby can outweigh that state.", "The rest of the states lies in shells that aren't named, such as most elements' outer s, or in no orbital, as between the atoms. Most metals' empty p shells aren't projected on, so their neighbours' counts and shares take in part of that weight.", "The remaining notes are on the crystal's structure and ground state.", "Without a U, the gap in r²SCAN+rVV10 of a compound with moments on an open d shell can be several times too narrow.", "r²SCAN+rVV10 can choose the wrong magnetic order, or give one to a crystal that really has none."], "values": {"filled_shells": {"K 3p": {"electrons_per_atom": 6.0, "centre_eV": -13.93, "lower_mark_eV": -14.0, "upper_mark_eV": -13.9}, "Mn 3d": {"electrons_per_atom": 5.3, "centre_eV": -2.77, "lower_mark_eV": -4.0, "upper_mark_eV": -0.7}, "Ti 3d": {"electrons_per_atom": 2.7, "centre_eV": null, "lower_mark_eV": null, "upper_mark_eV": -1.4}, "S 3p": {"electrons_per_atom": 4.9, "centre_eV": -2.6, "lower_mark_eV": -3.9, "upper_mark_eV": -1.0}}, "shares_within_0.3_eV_of_the_valence_band_top_percent": {"S 3p": 66, "Mn 3d": 28, "Ti 3d": 4, "the rest": 3}, "shares_within_0.3_eV_of_the_conduction_band_bottom_percent": {"Ti 3d": 47, "Mn 3d": 31, "S 3p": 12, "the rest": 9}, "shares_of_the_highest_filled_state_percent": {"S 3p": 70, "Mn 3d": 26, "Ti 3d": 1, "the rest": 3}, "shares_of_the_lowest_empty_state_percent": {"Ti 3d": 48, "Mn 3d": 30, "S 3p": 12, "the rest": 10}}, "structure": {"origin_choice": 2, "cell": {"a": 5.766, "b": 12.969, "c": 22.734}, "sites": [["K", "16g", 0.125, 0.125, 0.3033], ["Mn", "8a", 0.125, 0.125, 0.125], ["Ti", "8b", 0.125, 0.125, 0.625], ["S", "32h", 0.1141, 0.2737, 0.8205]], "relaxed_in": "r²SCAN+rVV10", "starting_structure": "a calculated one from the Alexandria database"}, "ground_state": {"method": "r²SCAN+rVV10", "program": "our DFT code", "energy_above_hull_meV_per_atom": 51, "magnetic_order": "antiferromagnetic"}, "notes_on_the_results": {"notes": ["Part of Ti 3d lies far down, among the s bands, which pull its lower mark down to −7.0 eV, and can pull its centre too, which comes out at −2.70 eV, so neither is given as a value.", "The highest energy at which K 3p holds most of the states is −13.84 eV, and the next band begins 0.80 eV above that."]}, "run_times": {"this_property": ["Our DFT code, r²SCAN+rVV10 single point with density of states (16 atoms, 5×5×5 k-mesh, 11×11×11 k-mesh for the density of states, spin-polarised): 6.3 min on 16 vCPUs (Intel Xeon)."]}}